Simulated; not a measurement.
{"formula": "TiS3", "space_group": "P2_1/m", "property": "vacancy", "of": {"defect": "Ti vacancy", "ends_as": "S on Ti's site beside a vacancy of S", "charge": 0}, "method": {"name": "r²SCAN+rVV10 supercell, relaxed in a fixed cell", "program": "dft", "known_error": "In 25 pure metals the vacancy's energy was 0.3 eV from the measured one on average and up to 1.1 eV off, and five vacancies other than O's in compounds with a gap were 0.2 to 1.1 eV too low; no alloy or metallic compound was checked, and of magnetic compounds only two oxides, whose O vacancies were 0.3 and 0.9 eV too high."}, "notes": ["It is in a supercell of 64 atoms that repeats every 11.1 Å.", "In the compound the chemical potential of Ti is at most its element's, and wherever it is lower, the vacancy costs less by as much.", "Only the neutral defect was calculated, though in a crystal with a gap a charged one may cost less."], "caution": "Some of these results are doubtful; see the notes after them.", "values": {"formation_energy_with_its_atom_put_in_its_element_eV": 6.66, "element_as": "ω-Ti (space group P6/mmm, lower in r²SCAN+rVV10 than its usual form)", "change_of_net_moment_muB": 0.0}, "structure": {"cell": {"a": 4.996, "b": 3.403, "c": 8.818, "beta": 97.44}, "sites": [["Ti", "2e", 0.2155, 0.25, 0.3476], ["S", "2e", 0.0293, 0.25, 0.822], ["S", "2e", 0.6227, 0.25, 0.8254], ["S", "2e", 0.7381, 0.25, 0.4498]], "relaxed_in": "r²SCAN+rVV10", "starting_structure": "a measured one from the Crystallography Open Database"}, "ground_state": {"method": "r²SCAN+rVV10", "program": "dft", "energy_above_hull_meV_per_atom": 0, "magnetic_order": "none"}, "notes_on_the_results": {"notes": ["With no atom moved, it would take 7.87 eV in a run without spin, and perhaps far less with spin.", "Relaxing moves the nearest atoms: 8 S by between 2.00 Å inwards and 0.36 Å outwards. That counts only the distance from the site, and the whole move is up to 2.63 Å. One S atom moves into the empty site and leaves its own, so the defect is an antisite beside a vacancy of S. The distances that shorten by 0.4 Å or more, to under 3.6 Å, are 1 S–S from 4.58 to 2.24 Å, 1 S–S from 3.96 to 2.37 Å, 1 S–S from 3.43 to 2.39 Å and 1 S–S from 4.83 to 2.68 Å.", "The crystal's gap in r²SCAN+rVV10 is 0.48 eV, and the vacancy leaves no level deep in it, and no free electrons or holes.", "A learned potential (PET-OMat) gave DFT its first guess. It also pushed the atoms around this vacancy to look for other minima, and the lowest that it reached in that way led DFT to the form that counts. Such a search can miss a still lower one. Six further starting structures for DFT had a new bond or two between the vacancy's anions. Those gave no clearly lower form. Also relaxed: the same site from a starting structure with bonded anions, 0.67 eV higher (its largest move is S's 0.59 Å and its shortest new contact is S–S at 2.09 Å); the same site from its first guess, 0.79 eV higher (its largest move is S's 0.22 Å).", "The remaining notes are on the crystal's structure and ground state.", "Learned potentials relaxed some other structures of this formula and put them higher, and DFT didn't calculate them, so one may still be lower.", "In r²SCAN+rVV10, a gap as narrow as this crystal's is often half the real one, or less."]}, "run_times": {"this_property": ["The learned potential PET-OMat, relaxations of a supercell with a vacancy (63 atoms, 1 defect position): 37 s on 16 vCPUs (Intel Xeon).", "r²SCAN+rVV10 relaxation in a fixed cell, 13 runs (2×2×2 k-mesh): from 31 s (64 atoms, 5 steps) to 4.7 min (63 atoms, spin-polarised, 14 steps) on 16 vCPUs (AMD EPYC), summing to 21 min.", "r²SCAN+rVV10 single point, 18 runs (63 atoms): from 19 s (2×2×2 k-mesh) to 2.8 min (2×2×2 k-mesh, spin-polarised) on 16 vCPUs, summing to 19 min.", "r²SCAN+rVV10 single point, 2 runs (8 atoms): 6 s (64 k-points) and 11 s (288 k-points) on 4 vCPUs (AMD EPYC).", "Together these used 11 vCPU-hours.", "Its runs, timed or not, include those on the perfect crystal, but not any shared ones behind its element's energy."]}}